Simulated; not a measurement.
{"formula": "Ba5Pt2", "space_group": "C2/c", "property": "orbital make-up of the electronic states", "method": {"name": "r²SCAN, with Löwdin's projections of the states", "program": "our DFT code", "known_error": "In our tests on 61 crystals, our DFT code and VASP agreed within 0.05 eV on a centre and 1 point on a share nine times in ten, but another choice of orbitals often changes a share by 10 to 60% of itself, and typically moves a centre by 0.1 eV, or by 0.3 for an early metal's d and 0.7 for a metal's p."}, "notes": ["Our DFT code projects the states on free atoms' orbitals, made orthogonal by Löwdin's method, and our own script averages over energy, so counts and shares are approximate.", "A shell's centre is the mean energy of the middle 80% of its filled states, over all its element's atoms, and its marks are the means around their 10% and 90% points. Its count includes its share of the bonds, so a formally empty shell has one too.", "Energies are from the Fermi level, and states are counted down to −12 eV, or −17 for Ba 5p. A shell may have gaps between its marks, so its centre is a mean and needn't be a level. Weight in a distant band can pull a mark far out, and the centre too.", "Densities of states are of both spins, and are converged to about 5%, except beside narrow peaks and in dips. Those at the Fermi level are averaged over about 0.1 eV, so beside a steep edge they take in its tail.", "The rest of the states lies in shells that aren't named, such as most elements' outer s, or in no orbital, as between the atoms. Most metals' empty p shells aren't projected on, so their neighbours' counts and shares take in part of that weight.", "The empty d shell of Ba is projected on for the shares, and not for the counts.", "The d shell of Ba is wide enough to take in part of the neighbours' states, so its weight at the Fermi level can be too high.", "These states are calculated without spin–orbit coupling, which would split Ba 5p and Pt 5d."], "values": {"filled_shells": {"Ba 5p": {"electrons_per_atom": 6.0, "centre_eV": -14.35, "lower_mark_eV": -14.7, "upper_mark_eV": -14.1}, "Pt 5d": {"electrons_per_atom": 9.5, "centre_eV": -2.85, "lower_mark_eV": -3.1, "upper_mark_eV": -2.7}}, "states_at_the_fermi_level_per_eV_per_atom": 0.71, "mean_states_per_eV_per_atom_in_ranges_from_the_fermi_level": {"−1.5 to 0 eV": 0.57, "−0.3 to 0 eV": 0.54, "0 to 0.3 eV": 0.98, "0 to 1.5 eV": 1.31}, "shares_at_the_fermi_level_percent": {"Ba 5d": 79, "Pt 5d": 3, "the rest": 18}, "states_at_the_fermi_level_per_eV_per_atom_of_its_element": {"Ba 5d": 0.79, "Pt 5d": 0.084}}, "structure": {"cell": {"a": 18.593, "b": 7.506, "c": 8.313, "beta": 96.23}, "sites": [["Ba", "4e", 0, 0.0598, 0.25], ["Ba", "8f", 0.093, 0.413, 0.9072], ["Ba", "8f", 0.2106, 0.071, 0.3248], ["Pt", "8f", 0.1122, 0.21, 0.5842]], "relaxed_in": "r²SCAN", "starting_structure": "a calculated one from the Alexandria database"}, "ground_state": {"method": "r²SCAN", "program": "our DFT code", "energy_above_hull_meV_per_atom": 63, "magnetic_order": "none"}, "notes_on_the_results": {"notes": ["Within 1.5 eV of the Fermi level the density of states, per eV and atom and averaged over about 0.1 eV, is highest (1.66) at +1.25 eV. Unaveraged, it is under 0.002, as in a gap or a very light band, from about −2.53 to −1.43 eV."]}, "run_times": {"this_property": ["Our DFT code, r²SCAN single point with density of states, 2 runs (14 atoms, 5×5×5 k-mesh, 800-point k-mesh for the density of states): 90 to 95 s each on 16 vCPUs (AMD EPYC).", "Of these, the runs added for the analysis of the shells (methods run: r²SCAN) used 24 vCPU-minutes.", "Of these, the runs added for the analysis of the Fermi level (methods run: r²SCAN) used 25 vCPU-minutes.", "A calculation may also rest on runs that weren't added for it."]}}